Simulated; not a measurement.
{"formula": "Ta2O3(TeO3)2", "space_group": "P2_1/c", "property": "point defect", "of": {"defect": "interstitial O"}, "method": {"name": "HSE06 supercell at one k-point, with the atoms held where r²SCAN left them after a search in PBEsol, and corrected for its size", "program": "VASP 6.6.1, with our DFT code for the band gap and the permittivities, and pydefect 0.10.1 for the correction"}, "notes": ["Charges from +2 to −2 were calculated, in a supercell of 104 atoms whose images lie 10.4 Å apart. There, at one mean-value k-point, away from Γ, VASP relaxed 18 defect structures with PBEsol, and then, with r²SCAN, the best at each charge that the defect held. A relaxation stops, often at its first step in the second functional, once it is predicted to gain under 4 meV more in the first or 8 meV in the second, and that gain is counted. One that runs out of steps may have up to 50 meV left. The size correction (after Kumagai and Oba) uses a static permittivity of 20 to 27 by axis.", "Each charge's spin was chosen at a k-point that splits degenerate levels, and in PBEsol unless another came close there, so a higher one may be the true one. Only its likeliest places were calculated, so a lower one may have been missed. Only the nearest neighbours are listed, so longer bonds may be left out.", "In such a compound of Ta, HSE06's gap may be too wide as well as too narrow, and the levels' depths err with it.", "The remaining notes are on the crystal's structure and ground state.", "In a wide-gap oxide of Ti, V, Nb, Ta, Mo or W, the gap in r²SCAN is typically 0 to 15% below the measured edge of absorption, by our tests."], "caution": "Some of these results are doubtful; see the notes after them.", "structure": {"cell": {"a": 7.155, "b": 7.557, "c": 14.731, "beta": 102.78}, "sites": [["Ta", "4e", 0.0538, 0.2011, 0.9329], ["Ta", "4e", 0.3671, 0.0042, 0.5986], ["Te", "4e", 0.1292, 0.6367, 0.8162], ["Te", "4e", 0.461, 0.064, 0.8338], ["O", "2a", 0, 0, 0], ["O", "2d", 0.5, 0, 0.5], ["O", "4e", 0.0946, 0.5923, 0.6886], ["O", "4e", 0.1142, 0.0977, 0.3531], ["O", "4e", 0.1751, 0.6705, 0.0526], ["O", "4e", 0.2076, 0.196, 0.5439], ["O", "4e", 0.2771, 0.0487, 0.7202], ["O", "4e", 0.2845, 0.065, 0.9104], ["O", "4e", 0.3986, 0.657, 0.8327], ["O", "4e", 0.4803, 0.1914, 0.3284]], "relaxed_in": "r²SCAN", "starting_structure": "a measured one from the Crystallography Open Database"}, "values": {"host_band_gap_eV": 4.67, "stable_charges": [2, 1, -2], "transition_levels": [{"charges": "+2/+1", "above_valence_band_eV": 1.7, "below_conduction_band_eV": 2.97}, {"charges": "+1/-2", "above_valence_band_eV": 2.1, "below_conduction_band_eV": 2.58}]}, "ground_state": {"method": "r²SCAN", "program": "our DFT code", "energy_above_hull_meV_per_atom": 0, "magnetic_order": "none"}, "notes_on_the_results": {"notes": ["VASP then ran HSE06 on six of the defect's structures and on the perfect cell, with the atoms held. Those are the states that were stable in r²SCAN or might become so, and the hybrid hasn't tested any other charge. The valence-band top is the perfect cell's highest level, moved by r²SCAN's step from its k-point to the true top, and the gap of 4.7 eV is HSE06's by our DFT code. These values leave out spin–orbit coupling, which narrows the ground state's gap by 0.10 eV.", "As the Fermi level rises through the gap, the defect's charge goes from +2 to +1, then −2. (+2/+1) lies 1.70 eV above the valence-band top and 2.97 eV below the conduction-band bottom. (+1/−2) lies 2.10 eV above the valence-band top and 2.58 eV below the conduction-band bottom. It takes more than one electron at once (negative U), and there the charge 0 lies 0.11 eV higher and −1 lies 0.35 eV higher.", "Counting from the valence-band top, the study from r²SCAN's energies, in the same gap, has (+2/+1) at 1.70 eV; (+1/−2) at 1.98 eV.", "At a charge of −2, it has 2 Te at 1.93 to 1.97 Å. At a charge of +1, with one unpaired electron and 98% of the atoms' spin on two O, it has 1 O at 1.34 Å. At a charge of +2, with two unpaired electrons and 95% of the atoms' spin on two O, it has 1 O at 1.23 Å, and one Te atom has moved 1.1 Å away from it.", "At a charge of +2, HSE06 leaves a force of 1.4 eV/Å, net of any in the perfect cell, on an atom, so that state might gain up to some tenths of an eV by relaxing."], "on_the_method": {"known_error": "This sort of defect wasn't checked systematically, but donors' levels deeper than 0.1 eV were 0.3 eV from measured ones on average, and anion vacancies' 0.5 eV."}}, "run_times": {"this_property": ["Our DFT code, r²SCAN single point (52 atoms, 18 k-points): 15 s on 16 vCPUs (Intel Xeon).", "Our DFT code, HSE06 single point with band energies (52 atoms, 8 k-points, bands at 2 k-points): 2.1 min on 32 vCPUs (AMD EPYC).", "Our DFT code, r²SCAN single point with band energies (52 atoms, 24 k-points, bands at 4 k-points): 11 s on 16 vCPUs (AMD EPYC).", "Our DFT code, r²SCAN DFPT Γ-point phonons, permittivity and Born charges with their ground state (52 atoms, 18 k-points, further k-points of its own for the field's response): 2.8 min on 16 vCPUs (AMD EPYC).", "pydefect, finite-size charge corrections, 29 runs: 1 to 8 s each on 4 vCPUs (AMD EPYC), summing to 77 s.", "Its runs, timed or not, include those on the perfect crystal, and the semilocal search for the defect's structures."]}}